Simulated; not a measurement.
{"property": "capture of carriers at a defect's level", "host": "hexagonal La₂O₃", "formula": "La2O3", "space_group": "P-3m1", "defect": "vanadium (V, which isn't a vacancy) on a site of La", "symbol": "V_La", "level": "(-1/-2)", "method": "Every value is calculated by DFT, and not measured, in our plane-wave PAW DFT code. Each is under its method's name: the screened hybrid HSE06; DD-r²SCAN, which is r²SCAN with a share of 1/ε∞ = 0.225 of unscreened exact exchange; the middle-range hybrid HISS; or plain r²SCAN, whose gap is too narrow. The cell has 120 sites, on r²SCAN's lattice, with one mean-value k-point and smooth cutoffs centred on 510 eV (HSE06 and HISS) and 540 eV (DD-r²SCAN and r²SCAN). Each charge's start came from a search of many sites, shapes and spins in r²SCAN and HSE06. HSE06 relaxed those starts. To find two states that a downhill path joins, one charge's structure is then given the other charge and relaxed. Each method relaxed both states at those spins, and followed each along the line through the minima, with closed shells kept unpolarised. Lower electronic states were searched for at both minima's structures, and not at the other points. The points take a looser SCF tolerance than the default, which moved a test's energy by under 0.2 meV. Where the carrier leaves its orbital on the defect, the difference of the two curves is extended as a straight line. Levels have Kumagai and Oba's correction (Phys. Rev. B 89, 195205), and count from that method's own band edges. The ions beyond the cell are added, as a second vibration that a point charge displaces, to the relaxation energies, Huang–Rhys factors, light, barriers and cross-sections. Cross-sections follow Alkauskas, Yan and Van de Walle (Phys. Rev. B 90, 075202), on each method's anharmonic curves. All take HSE06's electron–phonon coupling with the bands within 26 meV of the edge, uncorrected for the cell's charge, and a point charge's Sommerfeld factor at HSE06's harmonic mean mass. That analysis is by our own code. There is no spin–orbit coupling, dispersion term, vibrational entropy or narrowing of the gap by vibrations.", "lab_check": {"result": "This kind missed most of the marks that were set before it was compared with measurements. Only its levels passed. The figures are HSE06's, mostly for Si, Ge and GaN, and no gate oxide or silicon nitride was checked.", "levels": "Passed in HSE06 and DD-r²SCAN, and missed in the other two. 55 of 57 were found, and missed by 0.13 eV on average (10% of the gap), and by up to 0.67. DD-r²SCAN's missed by 0.13, HISS's by 0.18 and r²SCAN's by 0.28. Differences within a host missed by 0.14 eV, which is 90% of their mean size, though those over 0.2 eV had the right sign in 93% of pairs. The only three in oxides (Ga₂O₃ and ZnO) were all about 0.4 eV too shallow (34 to 71% of their depth). HSE06's gaps of GaN and AlN are 8% too narrow, and the other hybrids' 5 to 16% too wide. Oxides' gaps may be further off.", "relaxation_energies": "Missed. 20 were too large by 0.17 eV on average (53% of the measured mean), as an offset and not a factor, and the other hybrids' were larger still. In GaN about 0.07 eV of that comes from how the measured ones are defined. Changes within a host were good to 28%, and those over 0.1 eV had the right sign in 96% of pairs. Ten phonon energies were 37% too low, largely as they leave out the ions beyond the cell.", "light": "Missed. All 16 energies were too low, by 0.45 eV on average (17%; DD-r²SCAN's missed by 12% and HISS's by 11%) and by up to 1.3 in ZnO, though changes over 0.2 eV within a host all had the right sign. Ten widths in GaN were within 11% on average, but their order was unreliable.", "cross_sections": "Missed badly. 30 of 44 got a value. The 16 that release under three times their relaxation energy were off by a median factor of 10, and by up to 10⁵. The other 14 were off by a median factor of about 6,000, and by up to 10¹⁰ or more, nearly all too low, as were all 7 at attractive centres.", "barriers": "Missed. The cross-sections' own had a value for only 11, which missed by 0.02 eV on average, or as much as their size. Of the 16 classical barriers on the curves, 8 were under 0.1 eV, and the rest were 0.12 to 2.3 eV. So a high barrier or a small cross-section here doesn't show that the real capture is slow."}, "known_error": "A random sample, of 69 levels of 25 defects, was repeated in HSE06 in a cell about twice as large, at one k-point. In gaps over 2 eV the levels moved by 0.3% of the gap on average, the relaxation energies by 1.5% of their mean and the barriers by 5% of theirs. In narrower gaps those were 1.3%, 7% and 27%, the last mostly in a few cases. Cross-sections typically moved under twofold, but at worst by over 10⁵ (in Ge). By the later, fuller set of those repeats, about one in nine distances between the minima, and one in seven Huang–Rhys factors, moved by 10% or more. Searching 26 crossings in all coordinates changed their barriers by about 20% of their mean, and lowered 5 by over 0.1 eV. In a small cell, VASP's HSE06 repeated 172 sums of the two relaxation energies to 0.3% of their mean in the wider gaps, and to 0.5% in the narrower. In one more it ended in another electronic state, and was 55% higher. A barrier that rests on an extended curve is rough. Searching 47 defects again, with three times the random moves, found a state that was over 0.1 eV lower at 5 of their 154 stable charges (3%), all in oxides.", "definitions": "Q is the mass-weighted distance along the straight line from the higher charge's minimum (x = 0) to the lower's (x = 1). A charge's relaxation energy is its energy at the other's structure above its own minimum. Its phonon energy is from the cell's curvature along Q about that minimum, and its Huang–Rhys factor counts the phonons in its relaxation. A barrier on the curves is the least classical energy at which the two states meet, with the carrier at its band's edge. Tunnelling or a crossing off the line can make a real activation energy far lower, and a repulsive centre's field adds to it. Marcus's is (released − λ)²/4λ, for the mean relaxation energy λ, where the two are within twofold. A capture is inverted if it releases more than the final charge's relaxation energy. Light's energies are vertical ones, between the level and that band's edge. They're given where they lie in the gap and both charges keep the carrier on the defect, and don't show that it glows. A width is at half height, for a Gaussian. It takes one vibration along the line for all those in the cell, and so is narrower than they would give wherever soft and stiff ones both take part. A cross-section is for direct capture by many phonons alone, into one final structure, and is the coefficient over √(3kT/m), with the density-of-states mass. It leaves out capture through excited or hydrogen-like states, other vibrations, Auger capture and light, so a real one can be far larger. The carrier is taken to be in its band, though many oxides trap holes by themselves. A host's atom between the sites, with an empty site beside it, has sometimes just swung aside by about 1 Å, with its bonds whole. A small v is a vacancy.", "notes_with_values_in_HSE06_unless_they_name_another_method": ["In this host HSE06 traps a hole with no defect, about 0.29 eV from its band's edge. So a defect binds one only by as much as its level is deeper than that.", "Some of these results are doubtful; see the notes after them."], "band_gap_eV": {"HSE06": 5.24, "DD-r²SCAN": 6.03, "HISS": 5.89, "r²SCAN": 4.23}, "level_above_valence_band_eV": {"HSE06": 4.91, "DD-r²SCAN": 5.43, "HISS": 5.59, "r²SCAN": 4.12}, "distance_between_the_minima_u½Å": {"HSE06": 3.13, "DD-r²SCAN": 2.97, "HISS": 3.12, "r²SCAN": 2.74}, "longest_move_of_an_atom_Å": {"HSE06": 0.12, "DD-r²SCAN": 0.12, "HISS": 0.12, "r²SCAN": 0.12}, "part_of_each_relaxation_energy_from_ions_beyond_the_cell_eV": 0.31, "states": [{"charge": -1, "net_spin_μB": 3, "structure_in_HSE06": "One O lies between the sites, with 4 La at 2.32 to 2.61 Å and 3 O at 2.89 to 2.90 Å. One V lies on a 7-fold site of La, with 3 O at 2.03 Å. A 4-fold site of O is empty, 1.01 Å from the O and 2.30 Å from the V. Those two atoms are 3.31 Å apart.", "relaxation_energy_eV": {"HSE06": 1.03, "DD-r²SCAN": 1.08, "HISS": 1.1, "r²SCAN": 0.91}, "phonon_energy_meV": {"HSE06": 25, "DD-r²SCAN": 27, "HISS": 26, "r²SCAN": 26}, "Huang_Rhys_factor": {"HSE06": 34.0, "DD-r²SCAN": 33.0, "HISS": 35.0, "r²SCAN": 28.0}}, {"charge": -2, "net_spin_μB": 4, "structure_in_HSE06": "One V lies on a 7-fold site of La, with 3 O at 2.03 to 2.05 Å. Of the host's other atoms, these have drawn together: O–La from 3.68 to 2.61 Å.", "relaxation_is_a_rough_one_from_an_extended_curve_in": "HSE06, DD-r²SCAN, HISS and r²SCAN", "relaxation_energy_eV": {"HSE06": 0.92, "DD-r²SCAN": 0.92, "HISS": 0.88, "r²SCAN": 0.75}, "phonon_energy_meV": {"HSE06": 24, "DD-r²SCAN": 26, "HISS": 25, "r²SCAN": 23}, "Huang_Rhys_factor": {"HSE06": 31.0, "DD-r²SCAN": 28.0, "HISS": 28.0, "r²SCAN": 24.0}}], "electron_capture": {"reaction": "V_La(-1) + e⁻ → V_La(-2)", "centre": "repulsive", "energy_released_eV": {"HSE06": 0.33, "DD-r²SCAN": 0.6, "HISS": 0.31, "r²SCAN": 0.1}, "barrier_rests_on_an_extended_curve_in": "HSE06, DD-r²SCAN and r²SCAN", "barrier_on_the_curves_eV": {"DD-r²SCAN": 0.03}, "Marcus's_barrier_eV": {"HSE06": 0.11, "DD-r²SCAN": 0.04, "HISS": 0.12, "r²SCAN": 0.16}, "absorbed_light_that_frees_the_carrier_eV": {"HSE06": 1.36, "DD-r²SCAN": 1.68, "HISS": 1.41, "r²SCAN": 1.01}, "direct_multiphonon_cross_section_at_300_K_cm²": {"HSE06": 5.7e-17, "DD-r²SCAN": 8.1e-16, "HISS": 3.4e-17, "r²SCAN": 6.2e-18}, "its_range_among_the_hybrids_in_decades": 1.4, "in_HSE06": {"coupling_eV_per_u½Å": 0.048, "coupling_taken_at": "V_La(-2)", "Sommerfeld_factor_at_300_K": 0.052, "coefficient_at_300_K_cm³_per_s": 6.6e-10, "cross_section_cm²": {"150 K": 4.6e-18, "450 K": 1.8e-16}, "its_activation_energy_near_300_K_eV": 0.08}}, "hole_capture": {"reaction": "V_La(-2) + h⁺ → V_La(-1)", "centre": "attractive", "energy_released_eV": {"HSE06": 4.91, "DD-r²SCAN": 5.43, "HISS": 5.59, "r²SCAN": 4.12}, "barrier_rests_on_an_extended_curve_in": "HSE06, DD-r²SCAN, HISS and r²SCAN", "barrier_on_the_curves_eV": {"HSE06": "over 2.5", "DD-r²SCAN": "over 2.5", "HISS": "over 2.5", "r²SCAN": "over 2.5"}, "Marcus's_barrier_eV": {"HSE06": "over 2.5", "DD-r²SCAN": "over 2.5", "HISS": "over 2.5", "r²SCAN": "over 2.5"}, "emitted_light_eV": {"HSE06": 3.88, "DD-r²SCAN": 4.36, "HISS": 4.48, "r²SCAN": 3.22}, "its_width_at_0_K_eV": {"HSE06": 0.46, "DD-r²SCAN": 0.48, "HISS": 0.48, "r²SCAN": 0.45}, "doubts_on_the_cross_section": "In HSE06 the capture releases over three times its relaxation energy, where one vibration gives far too little, and other routes usually take over. An attractive centre often captures much faster through its hydrogen-like states.", "direct_multiphonon_cross_section_at_300_K_cm²": {"HSE06": "under 1e-24", "DD-r²SCAN": "under 1e-24", "HISS": "under 1e-24", "r²SCAN": "under 1e-24"}, "in_HSE06": {"coupling_eV_per_u½Å": 0.0059, "coupling_taken_at": "V_La(-2)", "Sommerfeld_factor_at_300_K": 17.0}}, "agreement_between_methods": {"the_level_lies": {"in the gap's upper half": "HSE06, DD-r²SCAN, HISS and r²SCAN"}, "the_lower_barrier_on_the_curves_is": {"the electron's": "HSE06, DD-r²SCAN, HISS and r²SCAN"}, "the_electron's_capture_is": {"not inverted": "HSE06, DD-r²SCAN, HISS and r²SCAN"}, "the_hole's_capture_is": {"inverted": "HSE06, DD-r²SCAN, HISS and r²SCAN"}, "range_of_λ_among_the_hybrids_as_percent_of_its_mean": 2}, "atoms_in_HSE06": {"orbital_that_takes_the_carrier": "By Löwdin's projections at x = 0.5 and one k-point, which can make like atoms differ, it has 16% on La5 (mostly d), 16% on La6 (mostly d), 11% on La2 (mostly d), 11% on La10 (mostly d), 8% on La8 (mostly d) and 8% on La7 (mostly d), and 38% on the half of the atoms that is furthest from the defect.", "bonds_and_near_distances_that_change_most_Å_from_-1_to_-2": ["O15–La6 2.803 → 2.983", "La5–O14 2.832 → 2.974", "La7–O12 2.722 → 2.831", "O13–La8 2.741 → 2.838", "O15–La9 2.726 → 2.637", "La2–O7 2.943 → 3.032"], "columns": "atom | place at x = 0, in Å from the defect's middle | move to x = 1, in Å | moments at x = 0 and 1, in μB", "nearest_atoms": ["O1 | 0.00 0.01 -1.44 | -0.02 0.01 0.01 | 0.01 0.01", "V1 | 0.00 0.00 1.87 | 0.07 -0.03 0.10 | 2.63 2.65", "O2 | 0.00 -1.95 1.31 | 0.00 -0.02 0.00 | 0.04 0.04", "O3 | 1.69 0.98 1.32 | 0.03 0.02 0.00 | 0.04 0.04", "O4 | -1.68 0.98 1.32 | 0.09 -0.05 -0.01 | 0.04 0.05", "La1 | 1.99 1.15 -1.12 | -0.02 0.01 0.01 | 0.01 0.01", "La2 | -1.99 1.15 -1.12 | -0.05 0.02 0.04 | 0.01 0.14", "La3 | 0.00 -2.29 -1.12 | -0.01 0.02 0.01 | 0.01 0.01", "La4 | 0.00 0.03 -4.05 | 0.00 0.00 0.01 | 0.00 0.00", "O5 | -2.27 -1.29 -2.69 | 0.02 -0.04 -0.03 | 0.00 0.00", "O6 | 2.27 -1.29 -2.68 | -0.03 0.02 -0.01 | 0.00 0.00", "O7 | 0.00 2.61 -2.72 | 0.05 0.01 -0.02 | 0.00 0.00", "O8 | 2.15 -1.25 3.59 | -0.07 0.05 -0.03 | 0.01 0.01", "O9 | -2.15 -1.25 3.59 | 0.05 0.01 0.02 | 0.01 0.01", "La5 | -3.84 -0.02 2.02 | 0.03 0.06 -0.06 | 0.01 0.16", "La6 | -1.90 3.35 2.01 | -0.04 -0.07 -0.06 | 0.01 0.16", "O10 | -3.90 0.01 -0.38 | -0.01 -0.11 -0.06 | 0.00 0.03", "O11 | -1.96 3.37 -0.40 | 0.09 0.05 -0.06 | 0.00 0.03", "La7 | -5.88 1.12 -1.05 | 0.04 0.02 0.04 | 0.00 0.09", "La8 | -3.93 4.53 -1.06 | 0.00 -0.06 0.04 | 0.00 0.09", "O12 | -5.88 -1.15 -2.55 | -0.02 -0.05 -0.04 | 0.00 0.00", "O13 | -1.96 5.68 -2.59 | 0.03 0.03 -0.04 | 0.00 0.00", "La9 | -1.98 7.96 5.06 | 0.00 -0.01 0.01 | 0.00 0.00", "O14 | -5.91 -1.15 3.57 | -0.04 -0.04 0.04 | 0.00 0.00", "O15 | -1.95 5.71 3.53 | 0.00 0.08 0.05 | 0.00 0.00", "La10 | -5.89 3.39 2.02 | 0.06 -0.04 -0.03 | 0.00 0.11"]}, "curves_in_HSE06": {"columns": "x | Q in u½Å | the cell's energy in eV above its own minimum, of V_La(-1) | of V_La(-2). Brackets mark a point that the curve leaves out, as one charge's electrons are changing their state there or before it, and a dash one that wasn't obtained.", "points": ["-1.85 | -5.79 | 2.606 | –", "-1.37 | -4.27 | 1.404 | –", "-0.90 | -2.81 | 0.603 | –", "-0.44 | -1.37 | 0.142 | (0.543)", "0.00 | 0.00 | 0.000 | (0.428)", "0.25 | 0.78 | 0.046 | (0.307)", "0.50 | 1.56 | 0.183 | 0.151", "0.75 | 2.34 | 0.409 | 0.040", "1.00 | 3.13 | 0.725 | 0.000", "1.47 | 4.61 | 1.566 | 0.154", "1.93 | 6.04 | 2.672 | 0.608", "2.40 | 7.51 | (3.906) | 1.405", "2.89 | 9.05 | – | 2.604"]}, "host_crystal": {"primitive_cell_Å": ["3.9352 0.0000 0.0000", "-1.9676 3.4080 0.0000", "0.0000 0.0000 6.1270"], "supercell_matrix": [[2, 4, 0], [2, -2, 0], [-1, -2, -2]], "nearest_image_Å": 13.6, "means_over_directions_in_r²SCAN": {"optical_permittivity": 4.45, "static_permittivity": 26.2, "mean_longitudinal_optical_phonon_meV": 64}, "masses_of_one_band_and_valley_in_HSE06": {"electron": {"density_of_states": 1.0, "harmonic_mean": 1.0}, "hole": {"density_of_states": 2.3, "harmonic_mean": 1.9}}}, "notes_on_the_results": {"notes_with_values_in_HSE06_unless_they_name_another_method": ["This V_La(-2) lies 0.16 eV above the lowest that was found at that charge, and so is metastable. The level between the two charges' lowest states is at 4.75 eV from the valence band's edge.", "In r²SCAN the curves leave out one or more points at or between the minima, from where the energy or slope breaks from their trend, so barriers beyond that are less sure.", "The carrier lies on a few of the host's atoms, with much of it far from the defect. So this is probably the host's own polaron, held at most by the defect's charge and strain.", "With no defect, this host traps electrons in HSE06, and this level is little deeper than that, if at all. "]}, "run_times": ["HSE06 relaxation and search for lower electronic states in our DFT code, 4 runs (120 atoms): 38 to 61 s each on one H100.", "HSE06 in our DFT code: both charges' relaxations, the points of both curves, and the searches for lower electronic states (120 atoms): 272 s on one H100.", "HSE06 relaxation of the perfect supercell, and band edges in the primitive cell, in our DFT code (120 atoms): 19 s on one H200.", "HSE06 electron–phonon couplings with the band edges in our DFT code (120 atoms): 175 s on one H100.", "DD-r²SCAN in our DFT code: both charges' relaxations, the points of both curves, and the searches for lower electronic states (120 atoms): 377 s on one H100.", "DD-r²SCAN relaxation of the perfect supercell, and band edges in the primitive cell, in our DFT code (120 atoms): 19 s on one H200.", "HISS in our DFT code: both charges' relaxations, the points of both curves, and the searches for lower electronic states (120 atoms): 282 s on one H100.", "HISS relaxation of the perfect supercell, and band edges in the primitive cell, in our DFT code (120 atoms): 31 s on one H200.", "r²SCAN in our DFT code: both charges' relaxations, the points of both curves, and the searches for lower electronic states (120 atoms): 1,238 s on 32 vCPUs (AMD EPYC 9755).", "r²SCAN relaxation of the perfect supercell, and band edges in the primitive cell, in our DFT code (120 atoms): 18 s on 32 vCPUs (AMD EPYC)."]}